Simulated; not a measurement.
{"formula": "AgAlSe2", "space_group": "P4_2/m", "property": "infrared spectrum", "method": {"name": "r²SCAN+rVV10, from the harmonic vibrations at Γ and the Born charges, with the response to a field in r²SCAN", "program": "dft", "known_error": "In our tests of r²SCAN on 200 measured infrared and Raman lines of 41 crystals, half of the frequencies were within 1.6% and nine in ten within 7%, soft ones worst, but no intensity was compared with a measurement."}, "notes": ["By symmetry, the optical modes are 2Ag + 3Bg + 2Eg, seen in Raman spectra alone; 2Au + 4Eu, seen in infrared spectra alone; and 2Bu, seen in neither.", "Only a few kinds of bond are examined in naming a mode's motion, so it may also stretch others.", "The lines are at their harmonic, transverse frequencies. Stability away from Γ wasn't calculated. Intensities are areas, averaged over directions and for a mole of the formula as it's written. A relative one has the largest as 100, and is null where symmetry forbids the line. Brackets give the direction of the field that is absorbed. Only the main shares of the kinetic energy are given.", "The remaining notes are on the crystal's structure and ground state.", "r²SCAN+rVV10 puts Cu's and Ag's filled d levels too high, so such a compound's gap is typically 0.6 to 1.1 eV too narrow, and can close."], "values": {"infrared_active_lines": 6, "strongest_line_cm-1": 318, "its_intensity_km_per_mol": 451, "total_intensity_km_per_mol": 713, "highest_polar_longitudinal_frequency_cm-1": 384, "lines": [{"frequency_cm-1": 30, "symmetry": "Bu", "relative_intensity": null, "raman_active": false, "kinetic_energy": "Ag 100%"}, {"frequency_cm-1": 41, "symmetry": "Eu (⊥ c)", "relative_intensity": 0, "raman_active": false, "kinetic_energy": "Ag 83%, Se 15%"}, {"frequency_cm-1": 45, "symmetry": "Au (∥ c)", "relative_intensity": 2, "raman_active": false, "kinetic_energy": "Ag 63%, Se 31%"}, {"frequency_cm-1": 88, "symmetry": "Eu (⊥ c)", "relative_intensity": 0, "raman_active": false, "kinetic_energy": "Se 65%, Ag 26%"}, {"frequency_cm-1": 89, "symmetry": "Eg", "relative_intensity": null, "raman_active": true, "kinetic_energy": "Se 83%, Al 17%"}, {"frequency_cm-1": 155, "symmetry": "Ag", "relative_intensity": null, "raman_active": true, "kinetic_energy": "Se 100%", "motion": "stretches Ag–Se"}, {"frequency_cm-1": 163, "symmetry": "Bg", "relative_intensity": null, "raman_active": true, "kinetic_energy": "Se 96%"}, {"frequency_cm-1": 172, "symmetry": "Bu", "relative_intensity": null, "raman_active": false, "kinetic_energy": "Se 100%"}, {"frequency_cm-1": 177, "symmetry": "Bg", "relative_intensity": null, "raman_active": true, "kinetic_energy": "Se 97%"}, {"frequency_cm-1": 204, "symmetry": "Ag", "relative_intensity": null, "raman_active": true, "kinetic_energy": "Se 100%"}, {"frequency_cm-1": 230, "symmetry": "Eu (⊥ c)", "relative_intensity": 4, "raman_active": false, "kinetic_energy": "Ag 54%, Se 45%", "motion": "stretches Ag–Se"}, {"frequency_cm-1": 287, "symmetry": "Eg", "relative_intensity": null, "raman_active": true, "kinetic_energy": "Al 83%, Se 17%", "motion": "stretches Al–Se"}, {"frequency_cm-1": 318, "symmetry": "Au (∥ c)", "relative_intensity": 100, "raman_active": false, "kinetic_energy": "Al 85%", "motion": "stretches Al–Se"}, {"frequency_cm-1": 369, "symmetry": "Eu (⊥ c)", "relative_intensity": 52, "raman_active": false, "kinetic_energy": "Al 78%, Se 21%", "motion": "stretches Al–Se"}, {"frequency_cm-1": 438, "symmetry": "Bg", "relative_intensity": null, "raman_active": true, "kinetic_energy": "Al 93%", "motion": "stretches Al–Se"}]}, "structure": {"cell": {"a": 6.095, "c": 6.073}, "sites": [["Ag", "2c", 0, 0.5, 0], ["Al", "2e", 0, 0, 0.25], ["Se", "4j", 0.2521, 0.177, 0]], "relaxed_in": "r²SCAN+rVV10", "starting_structure": "a calculated one from the Open Quantum Materials Database"}, "ground_state": {"method": "r²SCAN+rVV10", "program": "dft", "energy_above_hull_meV_per_atom": 97, "magnetic_order": "none"}, "notes_on_the_results": {"notes": ["The Born charges, as means over directions and each element's atoms, are 0.65 for Ag, 2.10 for Al and −1.37 for Se. A line's dipole needn't follow from the mean Born charges, since their principal values run from 0.25 to 0.90 for Ag, from 1.58 to 3.15 for Al and from −1.97 to −0.74 for Se.", "The remaining notes are on the crystal's structure and ground state.", "The crystal lies 97 meV per atom above another structure of this formula, a measured one (COD 1509160) in space group I-42d."]}, "run_times": {"this_property": ["r²SCAN+rVV10 finite-difference Γ-point phonons with their ground state (8 atoms, 48 k-points): 22 s on 16 vCPUs (AMD EPYC).", "r²SCAN DFPT permittivity and Born charges with their ground state (8 atoms, 48 k-points, further k-points of its own for the field's response): 15 s on 16 vCPUs (AMD EPYC).", "Together these used 9.9 vCPU-minutes."]}}